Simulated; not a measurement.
{"formula": "Li3MnTaO6", "space_group": "C2", "property": "magnetic ground state among collinear orders", "method": {"name": "r²SCAN+U (U = 1.7 eV on Mn)", "program": "dft", "known_error": "On oxides and halides with a U in our tests, it told rightly whether a magnet has a net moment or is an antiferromagnet in 158 of 184, missed measured ordered moments by 0.3 μB on average, and gave an order to 10 of 11 that really have none. Its competing phases and elements may have used any of our builds. Put on one zero, their energies agreed within 0.13 meV per atom in nine of ten, but about one magnetic run in fifty ended in another state."}, "notes": ["The moments are spins alone, and a site's is that within a sphere whose radius is about 0.4 of its atom's shortest bond.", "The values with spin–orbit coupling rest on a further run, with no atom moved and the spins started along c. All the others leave it out.", "In our tests on oxides, the gap in r²SCAN with a U missed measured ones by 0.5 eV on average, and was about as often too wide as too narrow."], "caution": "Some of these results are doubtful; see the notes after them.", "structure": {"cell": {"a": 5.084, "b": 8.854, "c": 5.085, "beta": 109.55}, "sites": [["Li", "2a", 0, 0, 0], ["Li", "2a", 0, 0.303, 0], ["Li", "2a", 0, 0.6866, 0], ["Mn", "2b", 0, 0.8224, 0.5], ["Ta", "2b", 0, 0.4885, 0.5], ["O", "4c", 0.2011, 0.6587, 0.739], ["O", "4c", 0.2262, 0.8419, 0.2679], ["O", "4c", 0.2422, 0.4607, 0.2682]], "relaxed_in": "r²SCAN+U (U = 1.7 eV on Mn)", "starting_structure": "a calculated one from the Open Quantum Materials Database"}, "values": {"magnetic_order": "ferromagnetic", "kind_of_order_is_decided_in_this_method": false, "net_moment_μB_per_formula_unit": 3.0, "magnetisation_T": 0.32, "site_moments_μB": {"Mn": 2.62}, "with_spin_orbit": {"sizes_of_spin_moments_μB": {"Mn": 2.62}, "net_spin_moment_μB_per_formula_unit": 3.0}, "without_it_on_the_same_k_points": {"sizes_of_spin_moments_μB": {"Mn": 2.62}, "net_spin_moment_μB_per_formula_unit": 3.0}, "list_of_orders": [{"order": "parallel spins", "energy_meV_per_magnetic_atom": 0}, {"order": "spins opposed in half of the Mn–Mn pairs at 5.08 Å and none at 5.10 Å", "energy_meV_per_magnetic_atom": 0.0}, {"order": "spins opposed in half of the Mn–Mn pairs at 5.08 Å and half at 5.10 Å", "energy_meV_per_magnetic_atom": 1.0}, {"order": "spins opposed in none of the Mn–Mn pairs at 5.08 Å and all at 5.10 Å", "energy_meV_per_magnetic_atom": 1.8}, {"order": "spins opposed in all of the Mn–Mn pairs at 5.08 Å and half at 5.10 Å", "energy_meV_per_magnetic_atom": 2.5}]}, "ground_state": {"method": "r²SCAN+U", "program": "dft", "energy_above_hull_meV_per_atom": 54}, "notes_on_the_results": {"notes": ["By their coarse meshes of k-points, the list's energies can be several meV off.", "The magnetic order is undecided, since the lowest states are too close to rank with confidence. One of them has opposed spins and no net moment, and the values are for another.", "This is the lowest state found from eight collinear starts. The list's distances and energies, per Mn, are from rougher runs with fewer k-points, on the structure relaxed from parallel spins. With the full k-points, and relaxed only where that promised a gain, the best other state lies within 0.1 meV per Mn of it. The gap depends on the order: in r²SCAN+U and on the same k-points, another state, with opposed spins and no net moment, has a gap that is 0.24 eV wider. In the rougher runs, an opposed order at +1.9 meV per Mn has a gap in r²SCAN+U that is 0.31 eV wider than parallel spins'. The list leaves out further states, from +1.9 up."]}}